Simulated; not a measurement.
{"formula": "Fr2ZrW3O12", "space_group": "C2", "property": "point defect", "of": {"defect": "interstitial O"}, "method": {"name": "r²SCAN supercell at one k-point, searched from several starting structures in PBEsol, corrected for its size, and set against HSE06's band edges", "program": "VASP 6.6.1, with our DFT code for the band edges and the permittivity, and pydefect 0.10.1 for the correction", "known_error": "This sort of defect wasn't checked systematically, but donors' levels deeper than 0.1 eV were 0.4 eV from measured ones on average, and anion vacancies' 0.6 eV; formation energies were 0.5 eV off for Schottky and Frenkel pairs, nearly all in halides, and a like calculation of neutral oxygen vacancies was 0.8 eV off."}, "notes": ["Charges from +4 to −2 were calculated, in a supercell of 72 atoms whose images lie 10.5 Å apart. There, at one mean-value k-point, away from Γ, VASP relaxed 24 defect structures with PBEsol, and then, with r²SCAN, the best at each charge that the defect held. A relaxation stops, often at its first step in the second functional, once it is predicted to gain under 4 meV more in the first or 8 meV in the second, and that gain is counted. One that runs out of steps may have up to 50 meV left. The size correction (after Kumagai and Oba) uses a static permittivity of 19 to 26 by axis.", "The remaining notes are on the crystal's structure and ground state.", "Nearly all the compounds of Fr from which the hull is built are copies of like elements' compounds, so a missing competing phase is likelier than usual.", "In a wide-gap oxide of Ti, V, Nb, Ta, Mo or W, the gap in r²SCAN is typically 0 to 15% below the measured edge of absorption, by our tests."], "caution": "Some of these results are doubtful; see the notes after them.", "values": {"host_band_gap_eV": 4.39, "stable_charges": [3, 2, 1, 0, -2], "transition_levels": [{"charges": "+3/+2", "above_valence_band_eV": 1.01, "below_conduction_band_eV": 3.37}, {"charges": "+2/+1", "above_valence_band_eV": 1.44, "below_conduction_band_eV": 2.95}, {"charges": "+1/0", "above_valence_band_eV": 1.58, "below_conduction_band_eV": 2.8}, {"charges": "0/-2", "above_valence_band_eV": 2.52, "below_conduction_band_eV": 1.86}], "formation_energy_with_fermi_level_at_valence_band_top_eV": {"+3": -1.66, "+2": -0.65, "+1": 0.79, "0": 2.37, "-2": 7.42}, "formation_energy_with_fermi_level_in_mid_gap_eV": 2.37, "growth_for_these_energies": {"favours_the_defect": "most", "chemical_potentials_from_elements_at_0_K_eV": {"O": -1.1}, "in_equilibrium_with": ["O₂ gas at 1000 K and 1 bar"]}, "opposite_growth": {"chemical_potentials_from_elements_at_0_K_eV": {"O": -3.28}, "in_equilibrium_with": ["elemental W", "solid ZrO₂ from the Materials Project", "solid Fr₂WO₄ (structure by analogy)"], "adds_to_formation_energy_eV": 2.18}, "unpaired_electrons": {"+3": 1, "+2": 0, "+1": 1, "0": 0, "-2": 0}, "capture_of_a_carrier": {"charge_before": 1, "captures": "electron", "zero_phonon_line_eV": 2.8, "relaxation_energy_eV": 1.39, "mean_phonon_energy_meV": 72, "huang_rhys_factor": 19.3, "classical_barrier_to_nonradiative_capture_eV": 0.36, "emission_peak_if_radiative_eV": 1.42, "emission_width_at_300_K_eV": 0.79}}, "structure": {"cell": {"a": 12.809, "b": 7.478, "c": 7.409, "beta": 124.93}, "sites": [["Fr", "4c", 0.1274, 0, 0.3775], ["Zr", "2a", 0, 0.5262, 0], ["W", "2b", 0, 0.4798, 0.5], ["W", "4c", 0.247, 0.735, 0.9796], ["O", "4c", 0.0617, 0.5257, 0.3288], ["O", "4c", 0.1214, 0.3238, 0.689], ["O", "4c", 0.1275, 0.6922, 0.6924], ["O", "4c", 0.1316, 0.3288, 0.0577], ["O", "4c", 0.1354, 0.718, 0.0659], ["O", "4c", 0.1901, 0.0125, 0.9399]], "relaxed_in": "r²SCAN", "starting_structure": "a guess, made by putting other elements into another crystal's structure, with its cell estimated from like compounds, by learned potentials and a fit to DFT's volumes"}, "ground_state": {"method": "r²SCAN", "program": "our DFT code", "energy_above_hull_meV_per_atom": 0, "magnetic_order": "none"}, "notes_on_the_results": {"notes": ["Aligned by the mean electrostatic potential, HSE06's valence-band top lies 0.71 eV below r²SCAN's, and its conduction-band bottom 0.38 eV above r²SCAN's, whose gap is 3.29 eV with the supercell's settings. These values leave out spin–orbit coupling, which narrows the ground state's gap by 0.05 eV. Unless it is said below, a deep level stays put while those edges move, so its depth changes by that edge's shift.", "The level (0/−2) takes more than one electron at once (negative U), and there the charge −1 lies 1.05 eV higher with its hole self-trapped (and its self-interaction taken out).", "At a charge of −2, it has 3 W at 1.98 to 2.17 Å and 3 O at 2.20 Å, and 2 O atoms have moved 0.6 to 0.7 Å away from it. At a charge of 0, it has 1 O at 1.48 Å. At a charge of +1, with one unpaired electron and 89% of the atoms' spin on two O, it has 1 O at 1.35 Å. At a charge of +2, it has 2 O at 1.47 Å. At a charge of +3, with one unpaired electron and 84% of the atoms' spin on three O, it has 2 O at 1.37 Å.", "From its element at 0 K, whatever else that would form, it costs 1.10 eV less.", "At a charge of +1 the defect can capture an electron from the conduction-band bottom, which frees 2.80 eV. The atoms then move, by 4.1 amu^½ Å in mass-weighted distance, and give 1.39 eV to phonons, so the emission peaks at 1.42 eV. Of that relaxation, 0.34 eV is the correction for the cell's size, mostly for the ions' polarisation beyond it. The motion and its forces are only those within the cell. By the forces that set off that motion, the phonons' mean energy is 72 meV, and so the Huang–Rhys factor is 19. That makes the band 0.74 eV wide at half its height in the cold, and 0.79 eV at 300 K. The two states' parabolas cross 0.36 eV up, which is the classical barrier to capture without light. Any error in HSE06's gap passes into these energies. Stiff modes rule the phonons' mean energy, so the Huang–Rhys factor is a lower bound. The electron is taken from its band's edge, though by this method it first traps itself in this crystal, by 0.53 eV, which would lower the zero-phonon line by as much. In our tests in GaN, this method's emission peaks were 0.15 to 0.9 eV too low.", "These numbers aren't settled, and are only for information. With the Fermi level at the valence-band top, the formation energy came out at −0.50 eV at a charge of +4.", "With the Fermi level at the valence-band top, the formation energy is 5.95 eV at a charge of −1. By these runs that charge is never stable.", "O₂ is taken as no richer than at 1000 K and 1 bar, and all else is at 0 K. With the Fermi level less than 0.55 eV above the valence-band top, or less than 0.68 eV below the conduction-band bottom, its energy is below zero, so it would form until it had pushed the Fermi level back.", "The charge +1 is stable by only 0.07 eV, which is within this method's error, so it may not be stable at all. Each charge's spin was chosen at a k-point that splits degenerate levels, and in PBEsol unless another came close there, so a higher one may be the true one. Only its likeliest places were calculated, so a lower one may have been missed. Only the nearest neighbours are listed, so longer bonds may be left out. In such a compound of W, HSE06's gap may be too wide as well as too narrow, and the levels' depths err with it. The edges' error also passes into the formation energies of charged states, and of those with a shallow or localised carrier."]}, "run_times": {"this_property": ["Our DFT code, r²SCAN single point (18 atoms, 3×3×3 k-mesh): 34 s on 4 vCPUs (Intel Xeon).", "Our DFT code, HSE06 single point with band energies (18 atoms, 16 k-points, bands at 2 k-points): 1.7 min on 16 vCPUs (Intel Xeon).", "Our DFT code, r²SCAN single point with band energies (18 atoms, 4×4×4 k-mesh, bands at 4 k-points): 93 s on 4 vCPUs (Intel Xeon).", "Our DFT code, r²SCAN DFPT Γ-point phonons, permittivity and Born charges with their ground state (18 atoms, 3×3×3 k-mesh, 4×4×4 k-mesh for the field's response in a reduced basis): 8.2 min on 16 vCPUs (AMD EPYC).", "pydefect, finite-size charge corrections, 35 runs: 1 to 4 s each on 4 vCPUs, summing to 85 s.", "Its runs, timed or not, include those on the perfect crystal, and any on an element, but not those behind its hull of competing phases."]}}